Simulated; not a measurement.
{"formula": "KHoBeF6", "space_group": "P2_1/m", "property": "Bader charges", "method": {"name": "r²SCAN, with Bader's analysis of the density", "program": "our DFT code", "known_error": "In our tests on ten compounds of lanthanides with 4f in the core, our DFT code's charge on the lanthanide was 0.03 to 0.08 e higher than VASP's, and no other element's differed by more."}, "notes": ["Sites are numbered by element in the order of the structure's list, and are given only where an element's atoms differ by 0.05 e or more.", "A Bader charge is not an oxidation state: in a salt it's usually smaller, and in an alloy it also counts how the atoms share the space.", "Our own script averages the atoms' charges, and gives any maximum of the density on a bond between two like atoms of a non-metal or metalloid to those atoms.", "The remaining notes are on the crystal's structure and ground state.", "Ho is calculated as trivalent, with its 4f electrons held in the core, so their moment and levels are left out. Its PAW file is pslibrary's, regenerated with an added f projector that was set by agreement with VASP.", "The gap in r²SCAN is usually too narrow, but the 4f levels that are left out, above all Pr's and Tb's, can really lie inside a wide gap, and make the real one narrower still."], "values": {"mean_charges_e": {"K": 0.91, "Ho": 2.39, "Be": 1.78, "F": -0.85}, "charges_of_unlike_sites_e": {"F1": -0.86, "F2": -0.87, "F3": -0.86, "F4": -0.81}, "mean_basin_volumes_Å3": {"K": 18.9, "Ho": 12.0, "Be": 1.3, "F": 14.0}}, "structure": {"cell": {"a": 6.29, "b": 5.781, "c": 6.936, "beta": 112.89}, "sites": [["K", "2e", 0.0701, 0.25, 0.2078], ["Ho", "2e", 0.3867, 0.25, 0.8212], ["Be", "2e", 0.7668, 0.25, 0.5357], ["F", "2e", 0.5509, 0.25, 0.5856], ["F", "2e", 0.9878, 0.25, 0.7413], ["F", "4f", 0.2291, 0.5351, 0.5964], ["F", "4f", 0.3202, 0.5019, 0.0377]], "relaxed_in": "r²SCAN", "starting_structure": "a calculated one from the Materials Project"}, "ground_state": {"method": "r²SCAN", "program": "our DFT code", "energy_above_hull_meV_per_atom": 0, "magnetic_order_without_4f_moments": "none"}, "run_times": {"this_property": ["Our DFT code, r²SCAN single point with Bader charges (18 atoms, 160 k-points): 10 s on 16 vCPUs (AMD EPYC)."]}}